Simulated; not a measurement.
{"formula": "Cu2Al2Te3Se", "space_group": "C2", "property": "self-trapping of a carrier as a small polaron", "of": {"carrier": "electron"}, "method": {"name": "r²SCAN+rVV10 supercell at one k-point, searched from several distortions in PBEsol, with the carrier's self-interaction avoided by taking its energy from an orbital of the distorted, neutral cell and its forces from a run with a twentieth of it", "program": "VASP 6.6.1, with our DFT code for the permittivities", "known_error": "In 34 cases in oxides and halides, of which only three were free holes, it agreed with measurement on whether a carrier traps itself."}, "notes": ["A starting distortion around a single atom was calculated for Al and Cu, and for no other element.", "Only a few of the crystal's bonds and sites were distorted, so a trap elsewhere isn't ruled out.", "The values leave out spin–orbit coupling.", "The remaining notes are on the crystal's structure and ground state.", "r²SCAN+rVV10 puts Cu's and Ag's filled d levels too high, so such a compound's gap is typically 0.6 to 1.1 eV too narrow, and can close."], "structure": {"cell": {"a": 13.076, "b": 5.901, "c": 5.909, "beta": 116.39}, "sites": [["Cu", "4c", 0.1195, 0, 0.8569], ["Al", "4c", 0.1204, 0.474, 0.3827], ["Te", "2a", 0, 0.7421, 0], ["Te", "4c", 0.2498, 0.7359, 0.7594], ["Se", "2b", 0, 0.236, 0.5]], "relaxed_in": "r²SCAN+rVV10", "starting_structure": "a calculated one from the Open Quantum Materials Database"}, "values": {"trapping_energy_eV": 0.0}, "ground_state": {"method": "r²SCAN+rVV10", "program": "our DFT code", "energy_above_hull_meV_per_atom": 13, "magnetic_order": "none"}, "notes_on_the_results": {"notes": ["The supercell has 48 atoms, and its images lie 11.0 Å apart. In that cell, at one mean-value k-point, away from Γ, VASP relaxed three starting distortions with PBEsol, in which none bound the electron, and then the likeliest of them with r²SCAN+rVV10. In r²SCAN+rVV10, at that k-point, the undistorted cell's lowest empty orbital is 31% on Te, 29% on Cu, 22% on Al and 18% on Se, counting only what lies within spheres about the atoms, which would miss much of it if it is s-like.", "No self-trapped electron was found. From the likeliest starting structure it spread too far to count as localised in both functionals, even when the forces that it exerts on the atoms were artificially increased. So the trapping energy is given as 0. A large polaron, wider than the cell, isn't ruled out."]}, "run_times": {"this_property": ["Our DFT code, r²SCAN single point, 2 runs (8 atoms): 12 s (48 k-points) and 21 s (200 k-points) on 4 vCPUs (AMD EPYC).", "Our DFT code, r²SCAN single point with band energies, 2 runs (8 atoms, 48 k-points): 11 s (bands at 20 k-points) and 24 s (bands at 106 k-points) on 4 vCPUs (AMD EPYC).", "Our DFT code, r²SCAN DFPT Γ-point phonons, permittivity and Born charges with their ground state (8 atoms, 128 k-points, further k-points of its own for the field's response): 1.7 min on 16 vCPUs (AMD EPYC).", "pydefect, finite-size charge corrections: 3 s on 4 vCPUs (AMD EPYC)."]}}